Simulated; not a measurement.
{"formula": "La3RhIr", "space_group": "C2/m", "property": "electric field gradients and quadrupole couplings", "method": {"name": "r²SCAN", "program": "dft", "known_error": "These runs use's own PAW data, which differ from the ground state's."}, "notes": ["The gradients are for atoms at rest. Vzz is the tensor's principal value of largest size. A coupling is the size of eQVzz/h, for the isotope's tabulated quadrupole moment Q (Stone, IAEA, INDC(NDS)-0833, 2021). A site's number counts its element's sites in the structure's order.", "Spin–orbit coupling is left out, which can move the gradients at and beside Ir. In our tests it moved some heavy elements' by next to nothing, and Bi's in Bi₂Se₃ by over half.", "At La1, La2, La3 and Rh, a coarser mesh of k-points may change the gradient by up to a quarter, or by 0.04 × 10²¹ V/m² where it is small."], "structure": {"cell": {"a": 14.938, "b": 4.294, "c": 9.748, "beta": 106.36}, "sites": [["La", "4i", 0.0337, 0, 0.3004], ["La", "4i", 0.3035, 0, 0.3673], ["La", "4i", 0.3557, 0, 0.9924], ["Rh", "4i", 0.338, 0, 0.6856], ["Ir", "4i", 0.1628, 0, 0.8148]], "relaxed_in": "r²SCAN", "starting_structure": "a calculated one from the Alexandria database"}, "values": {"sites": {"La1": {"Vzz_1e21_V_per_m2": 5.34, "asymmetry": 0.43, "isotope": "139La", "quadrupole_coupling_size_MHz": 26.6, "highest_NQR_line_MHz": 5.59}, "La2": {"Vzz_1e21_V_per_m2": 6.22, "asymmetry": 0.41, "isotope": "139La", "quadrupole_coupling_size_MHz": 31.0, "highest_NQR_line_MHz": 6.53}, "La3": {"Vzz_1e21_V_per_m2": 4.68, "asymmetry": 0.22, "isotope": "139La", "quadrupole_coupling_size_MHz": 23.3, "highest_NQR_line_MHz": 4.97}, "Rh": {"Vzz_1e21_V_per_m2": -5.96, "asymmetry": 0.79}, "Ir": {"Vzz_1e21_V_per_m2": -14.7, "asymmetry": 0.16, "Vzz_axis": "at 65° to its shortest bond (to La)", "isotope": "191Ir", "quadrupole_coupling_size_MHz": 290, "highest_NQR_line_MHz": 146}}}, "ground_state": {"method": "r²SCAN", "program": "dft", "energy_above_hull_meV_per_atom": 21, "magnetic_order": "none"}, "notes_on_the_results": {"notes": ["By Löwdin's projections in the DFT code, Ir's d orbitals hold 8.14 electrons, and dxy + dx²−y² − (dxz + dyz)/2 − dz² is +0.01, with z along the axis of Vzz. These counts move charge from anions to cations, so they compare only between sites with like neighbours, and to about 0.03 electron. A positive imbalance makes Vzz more positive, but uneven p orbitals, which aren't counted, often outweigh it.", "The gradient at Ir is less sure than the known error says."]}, "run_times": {"this_property": ["r²SCAN single point with electric field gradients (10 atoms, 1,536 k-points): 63 s on 16 vCPUs (Intel Xeon).", "r²SCAN single point with electric field gradients on a coarser k-mesh as a check (10 atoms, 768 k-points): 3.5 min on 4 vCPUs (Intel Xeon).", "r²SCAN single point (10 atoms, 375 k-points): 25 s on 16 vCPUs (AMD EPYC).", "Together these used 38 vCPU-minutes."]}}